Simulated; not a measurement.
{"formula": "Sr3Ca7Zn4", "space_group": "C2/m", "property": "orbital make-up of the electronic states", "method": {"name": "r²SCAN, with Löwdin's projections of the states", "program": "our DFT code", "known_error": "In our tests on 61 crystals, our DFT code and VASP agreed within 0.05 eV on a centre and 1 point on a share nine times in ten, but another choice of orbitals often changes a share by 10 to 60% of itself, and typically moves a centre by 0.1 eV, or by 0.3 for an early metal's d and 0.7 for a metal's p."}, "notes": ["Our DFT code projects the states on free atoms' orbitals, made orthogonal by Löwdin's method, and our own script averages over energy, so counts and shares are approximate."], "caution": "Some of these results are doubtful; see the notes after them.", "values": {"filled_shells": null, "shares_at_the_fermi_level_percent": null}, "structure": {"cell": {"a": 20.652, "b": 4.138, "c": 13.447, "beta": 120.24}, "sites": [["Sr", "2a", 0, 0, 0], ["Sr", "4i", 0.3022, 0, 0.3045], ["Ca", "2c", 0, 0, 0.5], ["Ca", "4i", 0.16, 0, 0.4034], ["Ca", "4i", 0.3172, 0, 0.9773], ["Ca", "4i", 0.4886, 0, 0.2512], ["Zn", "4i", 0.1362, 0, 0.8191], ["Zn", "4i", 0.3643, 0, 0.7858]], "relaxed_in": "r²SCAN", "starting_structure": "a calculated one from the Alexandria database"}, "ground_state": {"method": "r²SCAN", "program": "our DFT code", "energy_above_hull_meV_per_atom": 58, "magnetic_order": "ferromagnetic", "kind_of_order_is_decided_in_this_method": false}, "notes_on_the_results": {"notes": ["A run for this analysis departs from the ground state's: a moment differs by 0.89 μB. So one of the two isn't converged, or they are in different states. For that reason its figures, which follow, don't count as the crystal's values. Filled states per atom, of the shells that this analysis covers, with their centre, and in brackets their mean energies around the 10% and the 90% mark: Zn 3d, 10.0 electrons at −7.18 eV (−7.26 to −7.10). Energies are from the Fermi level, and states are counted down to −17 eV. A shell may have gaps between its marks, and a little weight in a distant band can pull either one far out.", "A run for this analysis departs from the ground state's: a moment differs by 0.89 μB. So one of the two isn't converged, or they are in different states. For that reason its figures, which follow, don't count as the crystal's values. States at the Fermi level, per eV and per atom of each element: Sr 4d 0.982, Ca 3d 0.616 and Zn 3d 0.003. So the states there are 26% Sr 4d, 37% Ca 3d and 37% in other orbitals. The d shells of Sr and Ca are wide enough to take in part of their neighbours' states, so their shares can be too high. All the states, of both spins, per eV and atom: 0.825 at the Fermi level. Below it they average 0.987 over 0.3 eV and 0.651 over 1.5 eV, and above it 0.905 and 1.089. Within 1.5 eV of the Fermi level, and averaged over about 0.1 eV, that density is highest (1.33) at +1.45 eV. It is lowest (0.44) at −0.90 eV.", "The remaining notes are on the crystal's structure and ground state.", "The magnetic order is undecided, since the lowest states are too close to rank with confidence. DFT often gives a metal weak moments that the real one lacks, so this one's may not be real."]}, "run_times": {"this_property": ["Our DFT code, r²SCAN single point with density of states, 4 runs (14 atoms, 9×9×9 k-mesh, 17×17×17 k-mesh for the density of states, spin-polarised): 28 to 36 min each on 16 vCPUs (Intel Xeon), summing to 2.1 h.", "Our DFT code, r²SCAN single point with density of states, 4 runs (14 atoms, 14×14×14 k-mesh, 17×17×17 k-mesh for the density of states, spin-polarised): 29 to 47 min each on 32 vCPUs (Intel Xeon), summing to 2.5 h.", "Together these used 113 vCPU-hours.", "Of these, the runs added for the analysis of the shells (methods run: r²SCAN) used 50 vCPU-hours.", "Of these, the runs added for the analysis of the Fermi level (methods run: r²SCAN) used 63 vCPU-hours.", "A calculation may also rest on runs that weren't added for it."]}}